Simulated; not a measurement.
{"formula": "Y2CrO6", "space_group": "I-42m", "property": "relaxed structure and formation energy", "method": {"name": "r²SCAN", "program": "dft", "known_error": "On oxides and halides in our tests, it missed measured formation enthalpies by 0.07 eV per atom and volumes by 1% on average. Its competing phases and elements may have used any of our builds. Put on one zero, their energies agreed within 0.13 meV per atom in nine of ten, but about one magnetic run in fifty ended in another state."}, "notes": ["A learned potential took the relaxation's first steps, and DFT finished it. No distortion of lower symmetry was looked for, except any that an order of spins or orbitals brings, so the crystal may be unstable against one.", "The hull is built from a list of measured and predicted phases of these elements, in the same method. Most of those were relaxed by a learned potential and then loosely by DFT, which in a few left the potential's cell as it was.", "In our tests the cohesive energies of 22 transition metals missed by 0.4 eV per atom on average, and a compound carries its elements' errors in proportion.", "A label such as O1 counts that element's sites, in the structure's order.", "In a chromate or an alkali metal's vanadate, the gap in r²SCAN can be too wide, as four were by 15 to 23% in our tests."], "structure": {"cell": {"a": 4.058, "c": 14.784}, "sites": [["Y", "4e", 0, 0, 0.3192], ["Cr", "2a", 0, 0, 0], ["O", "4d", 0, 0.5, 0.25], ["O", "8i", 0.2285, 0.2285, 0.0661]], "relaxed_in": "r²SCAN", "before_relaxation": {"source": "a calculated one, made by putting other elements into a structure from the Materials Project or the Crystallography Open Database and relaxing it with the learned potential PET-OMat", "space_group": "I-42m", "cell": {"a": 4.075, "c": 14.946}, "sites": [["Y", "4e", 0, 0, 0.319], ["Cr", "2a", 0, 0, 0], ["O", "4d", 0, 0.5, 0.25], ["O", "8i", 0.2293, 0.2293, 0.0666]]}}, "values": {"formation_energy_eV_per_atom": -2.999, "energy_above_hull_meV_per_atom": 8, "cohesive_energy_eV_per_atom": 6.2, "band_gap_eV": 2.62, "gap_is_direct": false, "least_direct_gap_eV": 2.87, "density_g_per_cm3": 4.45, "volume_Å3_per_atom": 13.52, "magnetic_order": "none", "dimensions_of_bonding": 3, "is_polar": false, "nearest_neighbours_Å": {"Cr–O": 1.64, "Y–O": 2.27}, "neighbours": {"Y": "6 O (4 at 2.27 and 2 at 2.30 Å) [YO₆ trigonal prism]", "Cr": "4 O at 1.64 Å [CrO₄ tetrahedron]", "O1": "4 Y at 2.27 Å", "O2": "1 Cr at 1.64 Å and 1 Y at 2.30 Å"}, "shortest_distances_of_other_pairs_Å": {"Y–Y": 3.52, "Y–Cr": 3.92}, "lowest_mixture_of_other_formulas": [{"formula": "Y2Cr3O12", "space_group": "Pba2", "share_of_atoms": 0.63, "formation_energy_eV_per_atom": -2.49, "structure_is_by_analogy": true}, {"formula": "Y2O3", "space_group": "Ia-3", "share_of_atoms": 0.37, "formation_energy_eV_per_atom": -3.871, "structure_is_from": "the Materials Project"}], "energy_above_that_mixture_meV_per_atom": 2}, "notes_on_the_results": {"notes": ["Through its 6 O, Y shares edges with 4 Y, and corners with 4 Y (Y–O–Y 127°) and 2 Cr. Through its 4 O, Cr shares corners with 4 Y.", "The formation energy is relative to hcp Y (ferromagnetic in r²SCAN, unlike the real metal; the moments lower that metal by about 40 meV per Y atom), antiferromagnetic bcc Cr and O₂ molecules.", "The crystal lies 8 meV per atom above another structure of this formula, one built by analogy with a form of La₂CrO₆, in space group C2/c. That structure has a formation energy of −3.007 eV per atom and 12.3 Å³ per atom, and is listed with 18 atoms in its primitive cell. On its own mesh of k-points, that structure's gap is 2.1 eV in r²SCAN.", "No moments survive from a start with parallel spins.", "The band gap is indirect, from the zone-boundary point k = (0.5, 0.5, 0) to Γ. The least direct gap lies at Γ. Here k is in the reciprocal axes of the conventional cell."]}, "run_times": {"relaxation_and_ground_state": ["r²SCAN single point, 2 runs (9 atoms): 6 s (72 k-points, spin-polarised) and 10 s (400 k-points) on 4 vCPUs.", "r²SCAN relaxation (9 atoms, 72 k-points, 5 steps): 9 s on 4 vCPUs (Intel Xeon 6975P-C).", "r²SCAN single point with band energies, 2 runs (9 atoms, 72 k-points): 5 s (bands at 10 k-points) and 6 s (bands at 54 k-points) on 4 vCPUs (AMD EPYC).", "Together these used 2.4 vCPU-minutes."]}}